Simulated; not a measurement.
{"material": "amorphous SiO₂/largely crystalline HfO₂ with an oxide layer of 50% La and 50% Tm", "family": "dipole layers between amorphous silica and largely crystalline hafnia", "design": {"dopant": "La", "codopant": "Tm", "share": 50}, "added_cations_1e14_per_cm2": {"La": 3.63, "Tm": 3.63}, "method": "Learned potentials made this structure. NEP89 quenched the two films, and PET-MAD relaxed them, and then, with every mass set to 25 u, melted the middle of the stack at 5000 K, held it at 3200 K for 4.5 ps, cooled it to 1400 K in 9 ps and then to 100 K, and relaxed it. r²SCAN in our DFT code at 500 eV (PAW, Γ point, dipole correction) then relaxed it for up to 12 steps, towards 0.12 eV/Å. Atoms tagged 0 stayed where the potentials put them, and those tagged 2 moved as one body. The undoped stacks' and crystalline oxides' values were calculated beforehand in our DFT code, with the same PAW files. A threshold shift is the vacuum step of a blank, which is the same stack with a layer of HfO₂, less this stack's. The learned potential is poor for open 4f shells, so it melted Lu in place of Tm, and only the DFT relaxation tells the two apart. There Tm is trivalent, with its 4f electrons held in the core, so their levels are left out of the gap.", "check_against_measurements": "This method missed its check: for six elements, differences between mean shifts were 0.32 V off, where 0.25 was allowed and predicting no change gives 0.44. That supports a large change's direction, and not its size. The other quantities are unchecked. No measured shift was compared for Tm.", "limits": "There is no silicon channel, gate metal or fixed charge, and the layer was put at the interface by hand. The potentials have no explicit long-range electrostatics. PET-MAD's energies favour large dipoles more than r²SCAN's do, so it probably exaggerates differences between layers. The slab's free faces can set its gap. The melt's height is fixed by an assumed volume for each oxide, which the added thickness mostly repeats.", "note": "This is one small glass. Its step scatters from glass to glass by 0.6 to 1.2 V, depending on the layer, so only the mean of many is a prediction. A state's shares are as our DFT code divides it among the atoms, and another division would give other shares.", "caution": "Some of these results are doubtful; see the notes after them.", "zero_of_the_shifts": "The blank only adds HfO₂ to HfO₂, which should shift nothing, yet its vacuum step lies 0.26 ± 0.05 V from that of the stack with no layer, for an unknown cause. So the zero of these shifts is unsure by about that much, and those from the blank were mostly more negative than the measured ones.", "threshold_shift_of_all_cells_V": {"mean": -0.441, "standard_error": 0.075, "cells": 128, "mean_from_the_stack_with_no_layer": -0.177}, "r2SCAN": {"vacuum_step_hafnia_less_silica_eV": -1.513, "slab_gap_eV": 3.836, "highest_filled_state_shares": {"Si": 0.05, "O": 0.95, "Hf": 0.0, "La": 0.0, "Tm": 0.0}, "lowest_empty_state_shares": {"Si": 0.0, "O": 0.3, "Hf": 0.12, "La": 0.56, "Tm": 0.01}, "threshold_shift_V": -0.114, "largest_force_left_eV_per_angstrom": 1.2, "dopants": {"La": {"effective_coordination_number": 5.23, "oxygen_bond_angstrom": 2.437, "share_of_its_oxygens_on_Si": 0.48, "share_of_its_oxygens_on_Hf": 0.57}, "Tm": {"effective_coordination_number": 5.89, "oxygen_bond_angstrom": 2.234, "share_of_its_oxygens_on_Si": 0.32, "share_of_its_oxygens_on_Hf": 0.68}}, "Si_O_Si_bridges": 44, "oxygens_on_one_Si": 9, "O_O_bonds": 0}, "structure_from_the_learned_potentials": {"cell_angstrom": [10.5, 10.5, 29.0], "elements": "Si Si O O Si O O Si O Si Si Si O O O O Si Si O O O O Si O O O O O Si O Si O O O O O Si O Si O Si O O O O O O O O O Si O Si Si Si Si O Si O O O O O Si Si O O O O O O Si O O O O O O Hf O O O O O Hf O O Hf O Hf O O Hf O O O Hf Hf O Hf Hf O O Hf O O O O Hf Hf O Hf Hf Hf O O O O Hf O O O O O O O Hf O Hf Hf O O Hf O O O O Hf Hf Hf O Hf O O La O Tm O O O La Tm O O O La O Tm La O O O Tm O", "tags": "10011110111001011101001010100101101010011100011111101000111000010011101011221221211222222111112112122221121222212121111222111111212221212121112211111111111111111111", "positions_angstrom": [[4.418, 3.622, 13.999], [10.06, 7.42, 6.376], [2.42, 7.739, 7.515], [3.727, 8.152, 9.887], [9.835, 2.817, 13.034], [0.615, 3.58, 9.448], [5.654, 6.276, 9.578], [6.4, 3.985, 6.923], [6.031, 10.043, 11.034], [0.813, 0.291, 12.32], [5.365, 3.414, 11.012], [7.18, 6.887, 6.07], [9.618, 8.591, 7.428], [1.331, 9.66, 13.398], [2.889, 2.609, 8.439], [0.218, 9.499, 9.616], [0.382, 4.255, 10.865], [6.996, 5.247, 9.49], [6.654, 5.325, 5.98], [9.389, 8.152, 11.25], [2.307, 5.9, 5.719], [6.117, 7.909, 5.339], [4.707, 7.036, 10.696], [0.992, 3.598, 6.913], [3.534, 6.357, 11.564], [8.722, 7.001, 5.51], [8.427, 6.141, 12.673], [6.251, 1.048, 8.486], [8.091, 9.01, 7.793], [5.645, 7.72, 11.891], [3.432, 8.661, 8.365], [1.795, 0.399, 10.944], [0.57, 1.699, 13.142], [0.709, 1.144, 8.36], [6.69, 4.32, 10.792], [4.889, 4.062, 7.492], [9.02, 6.589, 11.249], [2.571, 5.163, 8.193], [4.986, 8.916, 5.964], [9.851, 10.405, 11.85], [1.424, 0.037, 9.318], [8.279, 0.718, 10.321], [0.806, 8.001, 5.472], [0.138, 6.085, 7.137], [6.625, 2.439, 6.341], [4.232, 4.028, 10.044], [5.862, 1.941, 10.771], [0.039, 5.87, 10.942], [8.54, 2.475, 13.864], [8.272, 6.12, 9.892], [1.609, 4.647, 13.413], [2.778, 10.134, 8.357], [9.212, 9.716, 10.461], [1.266, 2.675, 8.248], [3.678, 4.028, 8.559], [6.469, 0.862, 6.862], [1.671, 4.163, 11.853], [5.773, 9.321, 12.474], [4.734, 2.235, 14.777], [7.447, 4.266, 8.122], [7.717, 10.283, 6.806], [4.834, 8.659, 7.571], [3.55, 8.438, 5.278], [6.678, 0.738, 10.082], [1.484, 5.181, 6.967], [7.299, 7.582, 7.556], [7.994, 0.786, 20.021], [8.058, 9.121, 9.376], [9.665, 3.418, 11.556], [5.354, 0.035, 5.937], [1.319, 6.213, 13.609], [2.321, 7.546, 5.9], [2.775, 6.074, 18.108], [2.81, 2.592, 18.074], [3.869, 4.33, 23.671], [6.314, 7.825, 23.719], [5.462, 9.701, 17.872], [6.634, 6.073, 21.907], [7.751, 0.825, 22.187], [0.28, 6.124, 17.998], [3.913, 6.07, 21.711], [4.485, 9.711, 13.385], [2.784, 7.834, 20.033], [9.168, 9.572, 21.71], [7.752, 4.324, 22.193], [9.122, 7.825, 23.668], [3.868, 0.826, 23.662], [2.503, 7.822, 22.189], [6.31, 0.82, 23.712], [1.554, 4.299, 18.221], [1.441, 7.803, 16.165], [2.821, 0.805, 20.061], [9.389, 9.557, 19.523], [7.742, 4.431, 16.18], [9.116, 0.827, 23.663], [8.188, 6.264, 18.035], [4.075, 6.202, 19.595], [10.416, 6.073, 23.296], [8.015, 7.863, 20.013], [2.503, 4.324, 22.193], [5.168, 9.571, 23.29], [6.633, 2.575, 21.905], [1.388, 9.574, 21.909], [0.552, 9.492, 15.505], [0.002, 0.748, 19.813], [6.313, 4.32, 23.722], [9.656, 0.47, 15.602], [9.162, 2.578, 21.71], [5.165, 6.071, 23.298], [2.5, 0.825, 22.191], [3.912, 2.581, 21.712], [7.108, 4.386, 18.094], [7.754, 7.822, 22.192], [4.07, 2.473, 19.594], [1.384, 6.072, 21.902], [2.873, 9.48, 18.018], [3.117, 4.329, 20.018], [5.302, 7.891, 19.696], [9.463, 2.497, 19.548], [9.12, 4.33, 23.668], [3.916, 9.57, 21.706], [1.383, 2.573, 21.901], [0.236, 9.485, 17.775], [8.029, 4.363, 19.963], [5.639, 2.898, 18.352], [6.595, 0.894, 16.172], [4.182, 9.589, 19.547], [9.475, 8.263, 15.13], [10.415, 9.572, 23.298], [9.459, 6.127, 19.602], [1.064, 7.821, 23.718], [1.059, 0.825, 23.72], [5.165, 2.573, 23.297], [0.106, 4.276, 19.708], [1.063, 4.321, 23.719], [5.307, 0.816, 19.802], [3.872, 7.824, 23.661], [6.736, 0.885, 18.346], [10.414, 2.574, 23.295], [6.747, 7.819, 18.225], [0.078, 7.879, 19.779], [1.533, 7.834, 18.251], [6.639, 9.572, 21.899], [9.162, 6.075, 21.71], [4.276, 0.087, 15.586], [5.59, 4.616, 14.51], [0.418, 2.261, 15.753], [6.702, 7.842, 16.148], [0.246, 2.453, 17.874], [1.09, 4.287, 16.302], [10.219, 6.091, 15.735], [7.887, 9.666, 15.561], [2.883, 4.085, 14.203], [1.863, 0.666, 15.951], [5.654, 5.79, 18.384], [1.705, 7.646, 11.859], [4.678, 3.442, 12.437], [6.924, 2.797, 15.166], [6.733, 6.683, 14.118], [0.174, 3.935, 13.975], [8.001, 9.594, 17.968], [8.114, 2.466, 18.044], [1.546, 0.735, 18.31], [6.988, 9.178, 13.566]]}, "structure_after_r2SCAN": {"cell_angstrom": [10.5, 10.5, 29.0], "elements": "Si Si O O Si O O Si O Si Si Si O O O O Si Si O O O O Si O O O O O Si O Si O O O O O Si O Si O Si O O O O O O O O O Si O Si Si Si Si O Si O O O O O Si Si O O O O O O Si O O O O O O Hf O O O O O Hf O O Hf O Hf O O Hf O O O Hf Hf O Hf Hf O O Hf O O O O Hf Hf O Hf Hf Hf O O O O Hf O O O O O O O Hf O Hf Hf O O Hf O O O O Hf Hf Hf O Hf O O La O Tm O O O La Tm O O O La O Tm La O O O Tm O", "tags": "10011110111001011101001010100101101010011100011111101000111000010011101011221221211222222111112112122221121222212121111222111111212221212121112211111111111111111111", "positions_angstrom": [[4.552, 3.366, 13.949], [10.06, 7.42, 6.376], [2.42, 7.739, 7.515], [3.836, 8.05, 9.84], [9.854, 2.928, 12.879], [0.617, 3.654, 9.384], [5.774, 6.188, 9.346], [6.4, 3.985, 6.923], [5.867, 10.019, 10.872], [0.919, 0.436, 12.162], [5.458, 3.466, 10.964], [7.18, 6.887, 6.07], [9.618, 8.591, 7.428], [1.695, 9.925, 13.168], [2.889, 2.609, 8.439], [0.19, 9.528, 9.639], [0.457, 4.42, 10.772], [7.143, 5.241, 9.442], [6.654, 5.325, 5.98], [9.157, 8.263, 11.314], [2.307, 5.9, 5.719], [6.117, 7.909, 5.339], [4.961, 6.959, 10.52], [0.992, 3.598, 6.913], [3.963, 6.289, 11.587], [8.722, 7.001, 5.51], [8.6, 6.128, 12.692], [6.251, 1.048, 8.486], [8.091, 9.01, 7.793], [6.1, 7.603, 11.536], [3.432, 8.661, 8.365], [1.844, 0.549, 10.793], [0.646, 1.866, 12.913], [0.709, 1.144, 8.36], [6.81, 4.314, 10.722], [4.889, 4.062, 7.492], [9.139, 6.658, 11.254], [2.571, 5.163, 8.193], [4.986, 8.916, 5.964], [9.945, 10.429, 11.883], [1.409, 0.026, 9.278], [8.218, 0.713, 10.485], [0.806, 8.001, 5.472], [0.138, 6.085, 7.137], [6.625, 2.439, 6.341], [4.276, 4.026, 10.029], [5.835, 1.942, 10.797], [0.194, 6.044, 10.962], [8.532, 2.518, 13.616], [8.405, 6.108, 9.898], [1.82, 4.479, 13.253], [2.778, 10.134, 8.357], [9.206, 9.739, 10.507], [1.266, 2.675, 8.248], [3.678, 4.028, 8.559], [6.469, 0.862, 6.862], [1.796, 4.172, 11.666], [5.802, 9.112, 12.205], [5.101, 1.907, 14.403], [7.447, 4.266, 8.122], [7.717, 10.283, 6.806], [4.834, 8.659, 7.571], [3.55, 8.438, 5.278], [6.641, 0.736, 10.081], [1.484, 5.181, 6.967], [7.299, 7.582, 7.556], [9.023, 0.912, 19.494], [8.051, 9.225, 9.348], [9.706, 3.617, 11.444], [5.354, 0.035, 5.937], [1.85, 6.044, 13.589], [2.321, 7.546, 5.9], [3.746, 6.177, 17.559], [3.736, 2.784, 17.539], [4.942, 4.448, 23.151], [7.388, 7.943, 23.198], [6.493, 9.599, 17.48], [7.708, 6.191, 21.386], [8.824, 0.943, 21.666], [1.235, 6.368, 17.425], [4.987, 6.188, 21.19], [4.327, 9.039, 12.967], [3.789, 7.978, 19.479], [10.241, 9.69, 21.189], [8.825, 4.442, 21.672], [10.195, 7.943, 23.147], [4.941, 0.944, 23.141], [3.576, 7.94, 21.668], [7.383, 0.938, 23.191], [2.448, 4.475, 17.598], [2.596, 8.184, 15.61], [3.869, 0.954, 19.532], [10.417, 9.667, 19.046], [8.185, 4.698, 15.599], [10.189, 0.945, 23.143], [9.189, 6.278, 17.525], [5.03, 6.316, 19.097], [11.489, 6.191, 22.775], [9.052, 7.932, 19.503], [3.576, 4.442, 21.672], [6.241, 9.689, 22.77], [7.706, 2.693, 21.384], [2.461, 9.692, 21.388], [1.244, 9.617, 15.227], [1.011, 0.87, 19.354], [7.387, 4.438, 23.202], [10.262, 0.572, 15.25], [10.235, 2.696, 21.19], [6.238, 6.189, 22.778], [3.573, 0.943, 21.67], [4.986, 2.699, 21.192], [8.034, 4.494, 17.629], [8.828, 7.94, 21.672], [5.05, 2.621, 19.007], [2.457, 6.19, 21.381], [3.91, 9.659, 17.474], [4.165, 4.45, 19.526], [6.304, 7.961, 19.327], [10.419, 2.61, 19.033], [10.193, 4.448, 23.148], [4.989, 9.688, 21.186], [2.456, 2.691, 21.381], [1.194, 9.61, 17.359], [9.032, 4.433, 19.468], [6.542, 3.032, 17.606], [7.254, 0.782, 15.772], [5.196, 9.686, 19.056], [10.259, 8.34, 14.763], [11.488, 9.69, 22.777], [10.504, 6.263, 19.094], [2.138, 7.939, 23.198], [2.132, 0.943, 23.199], [6.238, 2.691, 22.777], [1.104, 4.438, 19.141], [2.136, 4.439, 23.198], [6.318, 0.958, 19.176], [4.945, 7.942, 23.14], [7.763, 0.862, 17.798], [11.487, 2.692, 22.775], [7.707, 7.895, 17.827], [1.117, 7.996, 19.298], [2.55, 7.952, 17.667], [7.712, 9.69, 21.378], [10.235, 6.193, 21.189], [4.829, -0.322, 15.149], [5.457, 4.406, 14.812], [1.074, 2.317, 15.297], [7.573, 7.772, 15.733], [1.178, 2.533, 17.426], [1.612, 4.433, 15.854], [10.461, 6.112, 15.387], [8.543, 9.693, 14.891], [2.92, 3.462, 13.933], [2.575, 0.76, 15.537], [6.638, 5.893, 17.977], [2.423, 7.776, 12.208], [4.961, 3.74, 12.444], [7.092, 2.798, 15.155], [6.86, 6.313, 14.134], [0.274, 4.013, 13.81], [8.98, 9.643, 17.501], [9.033, 2.59, 17.472], [2.527, 0.891, 17.829], [6.845, 9.391, 13.457]]}, "notes_on_the_results": {"known_limit": "Where our DFT code holds a lanthanide's 4f shell in the core, it uses pslibrary's PAW files with an added f projector. That projector was set by agreement with VASP, so a repeat in VASP isn't wholly independent. "}, "run_times": ["melt and quench of 2 cells with the learned potential PET-MAD, 64 runs (164 atoms): 2,121 to 5,505 s each on 4 vCPUs (AMD EPYC, Intel Xeon).", "r²SCAN relaxation in our DFT code, 128 runs (164 atoms): 119 to 1,366 s each on 16 vCPUs (AMD EPYC, Intel Xeon).", "HSE06 single point in our DFT code, 4 runs (164 atoms): 464 to 1,400 s each on 16 vCPUs (AMD EPYC, Intel Xeon)."]}